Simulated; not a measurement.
{"material": "amorphous SiO₂/largely crystalline HfO₂ with an oxide layer of 75% Al and 25% Li", "family": "dipole layers between amorphous silica and largely crystalline hafnia", "design": {"dopant": "Al", "codopant": "Li", "share": 25}, "added_cations_1e14_per_cm2": {"Al": 5.44, "Li": 1.81}, "method": "Learned potentials made this structure. NEP89 quenched the two films, and PET-MAD relaxed them, and then, with every mass set to 25 u, melted the middle of the stack at 5000 K, held it at 3200 K for 4.5 ps, cooled it to 1400 K in 9 ps and then to 100 K, and relaxed it. r²SCAN at 500 eV (PAW, Γ point, dipole correction) then relaxed it for up to 12 steps, towards 0.12 eV/Å. Atoms tagged 0 stayed where the potentials put them, and those tagged 2 moved as one body. The undoped stacks' and crystalline oxides' values were calculated beforehand in the DFT code, with the same PAW files. A threshold shift is the vacuum step of a blank, which is the same stack with a layer of HfO₂, less this stack's.", "check_against_measurements": "This method missed its check: for six elements, differences between mean shifts were 0.32 V off, where 0.25 was allowed and predicting no change gives 0.44. That supports a large change's direction, and not its size. The other quantities are unchecked. Measured with Al alone, in other stacks: +40 mV for each 10¹⁴/cm² (Suarez-Segovia et al., IEEE Electron Device Letters), and +0.12 V for 0.56 nm of its oxide (Zheng et al., IEEE Transactions on Electron Devices, 2022). No measured shift was compared for Li.", "limits": "There is no silicon channel, gate metal or fixed charge, and the layer was put at the interface by hand. The potentials have no explicit long-range electrostatics. PET-MAD's energies favour large dipoles more than r²SCAN's do, so it probably exaggerates differences between layers. The slab's free faces can set its gap. The melt's height is fixed by an assumed volume for each oxide, which the added thickness mostly repeats.", "note": "This is one small glass. Its step scatters from glass to glass by 0.6 to 1.2 V, depending on the layer, so only the mean of many is a prediction. A state's shares are as the DFT code divides it among the atoms, and another division would give other shares.", "zero_of_the_shifts": "The blank only adds HfO₂ to HfO₂, which should shift nothing, yet its vacuum step lies 0.26 ± 0.05 V from that of the stack with no layer, for an unknown cause. So the zero of these shifts is unsure by about that much, and those from the blank were mostly more negative than the measured ones.", "threshold_shift_of_all_cells_V": {"mean": -0.305, "standard_error": 0.081, "cells": 128, "mean_from_the_stack_with_no_layer": -0.041}, "r2SCAN": {"vacuum_step_hafnia_less_silica_eV": -0.541, "slab_gap_eV": 4.318, "highest_filled_state_shares": {"Si": 0.0, "O": 0.94, "Hf": 0.04, "Li": 0.0, "Al": 0.02}, "lowest_empty_state_shares": {"Si": 0.01, "O": 0.43, "Hf": 0.54, "Li": 0.01, "Al": 0.01}, "threshold_shift_V": -0.421, "largest_force_left_eV_per_angstrom": 0.08, "dopants": {"Al": {"effective_coordination_number": 4.3, "oxygen_bond_angstrom": 1.81, "share_of_its_oxygens_on_Si": 0.14, "share_of_its_oxygens_on_Hf": 0.81}, "Li": {"effective_coordination_number": 2.73, "oxygen_bond_angstrom": 1.958, "share_of_its_oxygens_on_Si": 0.5, "share_of_its_oxygens_on_Hf": 0.5}}, "Si_O_Si_bridges": 46, "oxygens_on_one_Si": 5, "O_O_bonds": 0}, "structure_from_the_learned_potentials": {"cell_angstrom": [10.5, 10.5, 28.0], "elements": "Si O Si O O Si Si O Si O O O O Si O Si O O O O Si O Si O O Si Si Si O O O O Si O O Si O O O Si O O O Si O Si O O O O O O O Si Si O O O O O O O Si Si Si O Si O O Si O O Hf Hf Hf Hf Hf O O O Hf Hf O Hf Hf O O O O O O Hf O O O O O O Hf Hf O Hf O O O O O O Hf O O O Hf O Hf O Hf Hf O O O O O Hf O Hf O O O O O Hf Hf O Hf Hf O O O O O O O O Li O O Al O Al Al O O Al Al O O O Li Al O O", "tags": "111100101001000000000101111000010101001010100010101100110001111111110011222122222111221121121212111112121112121222121121221212121221122121112122111111111111111111", "positions_angstrom": [[7.048, 4.739, 9.021], [4.993, 2.318, 11.789], [0.983, 1.751, 11.262], [10.301, 0.87, 11.999], [0.617, 8.298, 5.688], [5.634, 7.336, 8.369], [5.377, 3.873, 11.374], [6.863, 6.361, 8.818], [0.098, 7.959, 11.275], [8.092, 10.269, 7.764], [0.619, 5.64, 5.824], [4.988, 8.091, 9.662], [3.835, 1.949, 5.198], [0.667, 4.243, 6.654], [4.625, 6.351, 7.543], [8.202, 0.136, 6.17], [4.425, 3.103, 7.439], [7.179, 9.641, 5.358], [0.771, 4.534, 8.252], [8.822, 2.155, 8.399], [4.677, 1.736, 8.278], [5.752, 4.055, 9.772], [8.435, 2.931, 7.032], [2.488, 9.22, 9.691], [6.706, 4.365, 12.184], [2.96, 5.83, 11.387], [3.917, 1.216, 11.194], [1.352, 7.004, 6.284], [7.817, 1.752, 6.047], [5.42, 7.312, 5.196], [9.778, 3.491, 6.332], [10.408, 9.155, 10.18], [3.579, 0.453, 5.841], [8.264, 2.424, 11.941], [2.006, 3.444, 6.221], [3.763, 8.71, 10.563], [9.753, 10.49, 5.69], [1.272, 7.04, 7.918], [3.36, 7.431, 11.512], [5.799, 8.831, 5.763], [4.314, 10.101, 11.304], [2.869, 7.014, 5.736], [2.461, 1.399, 11.903], [7.788, 0.97, 8.813], [6.238, 1.427, 8.602], [0.658, 9.84, 6.186], [8.266, 4.453, 10.064], [2.009, 0.063, 5.631], [0.411, 6.631, 10.327], [0.725, 9.852, 7.795], [8.098, 0.42, 10.314], [9.194, 7.61, 12.032], [3.978, 0.544, 7.419], [3.627, 3.347, 6.044], [0.458, 4.42, 12.786], [1.035, 1.036, 9.78], [5.976, 8.555, 7.356], [4.214, 4.76, 5.445], [7.401, 4.099, 7.555], [1.765, 5.373, 12.377], [1.07, 8.568, 12.461], [3.84, 1.694, 9.654], [8.203, 4.013, 11.635], [1.217, 5.906, 9.086], [8.683, 0.88, 11.796], [4.221, 4.901, 11.769], [1.063, 9.96, 9.353], [9.348, 4.83, 12.422], [4.566, 9.791, 5.28], [4.319, 6.324, 5.94], [0.652, 3.321, 11.393], [2.626, 5.552, 9.811], [6.902, 4.398, 21.272], [9.49, 2.645, 22.37], [4.239, 9.647, 22.363], [2.523, 7.947, 17.537], [9.492, 9.645, 22.368], [8.343, 0.898, 22.796], [5.493, 6.146, 20.787], [2.772, 6.147, 20.983], [1.656, 4.398, 21.274], [5.168, 6.217, 18.637], [9.473, 2.193, 16.765], [2.742, 4.252, 17.382], [9.489, 6.144, 22.37], [5.534, 4.401, 22.747], [9.403, 8.085, 18.808], [1.372, 4.365, 18.994], [0.283, 7.9, 22.736], [4.042, 7.927, 19.059], [6.692, 0.584, 19.004], [1.656, 7.898, 21.266], [3.849, 9.576, 17.129], [8.342, 4.398, 22.798], [1.956, 0.549, 15.274], [0.282, 4.393, 22.744], [9.371, 4.209, 18.582], [1.224, 9.661, 17.539], [1.106, 9.307, 14.355], [2.671, 0.763, 17.46], [0.477, 3.227, 13.899], [6.905, 7.893, 21.268], [2.082, 7.842, 15.3], [2.769, 2.65, 20.986], [9.981, 0.231, 14.757], [6.221, 6.966, 17.002], [0.126, 5.802, 14.126], [0.244, 2.64, 20.788], [5.258, 2.609, 18.664], [8.024, 6.144, 20.976], [6.645, 8.016, 19.174], [5.49, 2.656, 20.787], [6.906, 0.898, 21.268], [2.769, 9.649, 20.975], [0.43, 1.928, 15.332], [5.532, 0.899, 22.735], [8.272, 9.67, 14.757], [5.16, 9.583, 18.748], [8.343, 7.891, 22.796], [6.696, 4.666, 19.043], [8.018, 2.65, 20.982], [3.092, 7.902, 22.793], [6.964, 2.619, 17.559], [4.24, 2.649, 22.373], [1.409, 2.515, 17.048], [1.653, 0.898, 21.269], [1.582, 1.136, 19.172], [3.092, 0.896, 22.794], [9.9, 8.321, 14.65], [0.241, 9.649, 20.783], [5.533, 7.898, 22.739], [10.317, 6.158, 18.648], [8.012, 0.837, 17.433], [3.092, 4.401, 22.804], [4.241, 6.148, 22.372], [0.076, 2.507, 18.628], [5.492, 9.644, 20.78], [1.342, 7.774, 19.199], [3.918, 2.526, 17.105], [7.909, 9.281, 16.834], [0.248, 6.143, 20.789], [4.24, 4.341, 18.857], [0.283, 0.893, 22.742], [8.015, 9.645, 20.986], [7.842, 8.832, 11.438], [3.558, 6.176, 17.346], [8.567, 6.262, 17.333], [0.047, 9.478, 18.926], [0.915, 6.418, 17.044], [9.305, 6.902, 13.686], [7.82, 4.29, 17.686], [7.417, 0.822, 15.451], [4.168, 0.844, 18.952], [7.335, 6.205, 15.881], [1.387, 6.142, 15.329], [2.312, 4.702, 15.524], [9.575, 0.561, 18.721], [7.337, 4.498, 15.951], [6.946, 2.737, 15.5], [7.867, 7.84, 17.901], [7.726, 7.162, 14.471], [8.023, 10.252, 12.763]]}, "structure_after_r2SCAN": {"cell_angstrom": [10.5, 10.5, 28.0], "elements": "Si O Si O O Si Si O Si O O O O Si O Si O O O O Si O Si O O Si Si Si O O O O Si O O Si O O O Si O O O Si O Si O O O O O O O Si Si O O O O O O O Si Si Si O Si O O Si O O Hf Hf Hf Hf Hf O O O Hf Hf O Hf Hf O O O O O O Hf O O O O O O Hf Hf O Hf O O O O O O Hf O O O Hf O Hf O Hf Hf O O O O O Hf O Hf O O O O O Hf Hf O Hf Hf O O O O O O O O Li O O Al O Al Al O O Al Al O O O Li Al O O", "tags": "111100101001000000000101111000010101001010100010101100110001111111110011222122222111221121121212111112121112121222121121221212121221122121112122111111111111111111", "positions_angstrom": [[7.053, 4.738, 9.017], [5.023, 2.307, 11.777], [1.001, 1.758, 11.193], [10.337, 0.872, 11.944], [0.617, 8.298, 5.688], [5.634, 7.336, 8.369], [5.412, 3.854, 11.361], [6.863, 6.361, 8.818], [0.184, 7.925, 11.261], [8.092, 10.269, 7.764], [0.619, 5.64, 5.824], [5.004, 8.111, 9.646], [3.835, 1.949, 5.198], [0.667, 4.243, 6.654], [4.625, 6.351, 7.543], [8.202, 0.136, 6.17], [4.425, 3.103, 7.439], [7.179, 9.641, 5.358], [0.771, 4.534, 8.252], [8.822, 2.155, 8.399], [4.677, 1.736, 8.278], [5.769, 4.033, 9.755], [8.435, 2.931, 7.032], [2.505, 9.199, 9.668], [6.742, 4.335, 12.164], [3.028, 5.813, 11.319], [3.928, 1.226, 11.187], [1.352, 7.004, 6.284], [7.817, 1.752, 6.047], [5.42, 7.312, 5.196], [9.778, 3.491, 6.332], [10.44, 9.125, 10.176], [3.579, 0.453, 5.841], [8.276, 2.381, 11.91], [2.006, 3.444, 6.221], [3.779, 8.714, 10.555], [9.753, 10.49, 5.69], [1.272, 7.04, 7.918], [3.402, 7.413, 11.476], [5.799, 8.831, 5.763], [4.306, 10.11, 11.289], [2.869, 7.014, 5.736], [2.469, 1.456, 11.862], [7.788, 0.97, 8.813], [6.238, 1.427, 8.602], [0.658, 9.84, 6.186], [8.281, 4.431, 10.036], [2.009, 0.063, 5.631], [0.487, 6.598, 10.316], [0.725, 9.852, 7.795], [8.134, 0.395, 10.271], [9.273, 7.552, 11.968], [3.978, 0.544, 7.419], [3.627, 3.347, 6.044], [0.513, 4.328, 12.675], [1.064, 1.018, 9.731], [5.976, 8.555, 7.356], [4.214, 4.76, 5.445], [7.401, 4.099, 7.555], [1.843, 5.272, 12.262], [1.151, 8.489, 12.442], [3.845, 1.706, 9.647], [8.22, 3.971, 11.599], [1.266, 5.889, 9.068], [8.726, 0.837, 11.75], [4.296, 4.922, 11.735], [1.084, 9.941, 9.345], [9.371, 4.813, 12.359], [4.566, 9.791, 5.28], [4.319, 6.324, 5.94], [0.631, 3.325, 11.229], [2.707, 5.551, 9.734], [7.12, 4.038, 20.868], [9.708, 2.285, 21.966], [4.458, 9.287, 21.959], [2.788, 7.573, 17.17], [9.71, 9.284, 21.964], [8.561, 0.538, 22.392], [5.711, 5.786, 20.383], [2.99, 5.787, 20.579], [1.874, 4.038, 20.87], [5.378, 5.837, 18.279], [9.628, 1.958, 16.441], [2.942, 3.897, 17.006], [9.707, 5.783, 21.966], [5.752, 4.04, 22.342], [9.63, 7.73, 18.361], [1.587, 3.974, 18.643], [0.501, 7.54, 22.332], [4.28, 7.588, 18.673], [6.899, 0.28, 18.646], [1.874, 7.538, 20.862], [4.046, 9.221, 16.737], [8.56, 4.038, 22.394], [2.134, 0.322, 14.926], [0.501, 4.033, 22.34], [9.569, 3.873, 18.23], [1.362, 9.24, 16.908], [1.227, 8.999, 14.436], [2.895, 0.428, 17.042], [0.5, 3.039, 13.678], [7.123, 7.532, 20.864], [2.359, 7.432, 15.011], [2.987, 2.29, 20.582], [10.08, -0.091, 14.641], [6.376, 6.619, 16.656], [0.264, 5.549, 13.989], [0.463, 2.28, 20.384], [5.459, 2.24, 18.282], [8.242, 5.784, 20.572], [6.872, 7.637, 18.803], [5.708, 2.296, 20.383], [7.124, 0.538, 20.864], [2.987, 9.288, 20.571], [0.552, 1.647, 15.01], [5.75, 0.539, 22.331], [8.375, 9.304, 14.498], [5.417, 9.221, 18.33], [8.561, 7.53, 22.392], [6.904, 4.321, 18.64], [8.236, 2.289, 20.578], [3.311, 7.541, 22.389], [7.155, 2.295, 17.188], [4.458, 2.289, 21.969], [1.59, 2.193, 16.69], [1.872, 0.537, 20.865], [1.773, 0.672, 18.737], [3.31, 0.536, 22.39], [10.011, 7.975, 14.595], [0.46, 9.289, 20.378], [5.751, 7.538, 22.335], [10.493, 5.795, 18.272], [8.207, 0.526, 17.075], [3.31, 4.041, 22.399], [4.459, 5.788, 21.968], [0.282, 2.172, 18.264], [5.71, 9.283, 20.376], [1.549, 7.531, 18.789], [4.115, 2.16, 16.707], [7.957, 8.961, 16.546], [0.466, 5.783, 20.385], [4.431, 3.961, 18.479], [0.501, 0.532, 22.338], [8.234, 9.285, 20.582], [8.074, 8.824, 11.16], [3.784, 5.804, 16.978], [8.732, 5.882, 16.957], [0.31, 9.113, 18.475], [1.184, 5.945, 16.734], [9.415, 6.621, 13.508], [8.038, 3.947, 17.278], [7.512, 0.485, 15.158], [4.39, 0.469, 18.536], [7.434, 5.851, 15.519], [1.673, 5.774, 15.02], [2.584, 4.323, 15.119], [9.817, 0.179, 18.277], [7.495, 4.15, 15.55], [7.022, 2.38, 15.157], [8.068, 7.478, 17.521], [7.808, 6.917, 14.198], [8.107, 10.121, 12.604]]}, "run_times": ["melt and quench of 2 cells with the learned potential PET-MAD, 64 runs (162 atoms): 2,732 to 5,122 s each on 4 vCPUs (AMD EPYC, Intel Xeon).", "r²SCAN relaxation, 128 runs (162 atoms): 128 to 1,038 s each on 16 vCPUs (AMD EPYC, Intel Xeon).", "HSE06 single point, 4 runs (162 atoms): 562 to 957 s each on 16 vCPUs (AMD EPYC, Intel Xeon)."]}